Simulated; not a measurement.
{"formula": "Sc2NiGe2", "space_group": "C2/m", "property": "magnetic ground state among collinear orders", "method": {"name": "r²SCAN", "program": "dft", "known_error": "On metals with no moment on V to Ni or in an f shell in our tests, it told rightly whether a magnet has a net moment or is an antiferromagnet in 4 of 7, gave moments to 7 of 18 that have no magnetic order, and made weak magnets' moments several times too large. Its competing phases and elements may have used any of our builds. Put on one zero, their energies agreed within 0.13 meV per atom in nine of ten, but about one magnetic run in fifty ended in another state."}, "notes": ["The moments are spins alone, and a site's is that within a sphere whose radius is about 0.4 of its atom's shortest bond.", "A label such as Sc1 counts that element's sites, in the structure's order.", "The polarisation is averaged over about 0.1 eV.", "r²SCAN can give a metal moments that are too large, or that the real one lacks, and can choose the wrong order."], "caution": "Some of these results are doubtful; see the notes after them.", "values": {"magnetic_order": "ferromagnetic", "kind_of_order_is_decided_in_this_method": true, "net_moment_μB_per_formula_unit": 0.59, "magnetisation_T": 0.081, "site_moments_μB": {"Sc1": 0.07, "Sc2": 0.22, "Ni": 0.06}, "spin_polarisation_at_fermi_level_percent": 43, "list_of_orders": [{"order": "parallel spins", "energy_meV_per_magnetic_atom": 0}, {"order": "spins opposed in all of the Sc2–Sc2 pairs at 7.26 Å", "energy_meV_per_magnetic_atom": 5.4}, {"order": "no moments", "energy_meV_per_magnetic_atom": 28}]}, "structure": {"cell": {"a": 9.852, "b": 4.044, "c": 9.604, "beta": 117.56}, "sites": [["Sc", "4i", 0.0058, 0, 0.3296], ["Sc", "4i", 0.1836, 0, 0.1048], ["Ni", "4i", 0.2771, 0, 0.6483], ["Ge", "4i", 0.3514, 0, 0.4328], ["Ge", "4i", 0.4786, 0, 0.1222]], "relaxed_in": "r²SCAN", "starting_structure": "a calculated one from the Open Quantum Materials Database"}, "ground_state": {"method": "r²SCAN", "program": "dft", "energy_above_hull_meV_per_atom": 13}, "notes_on_the_results": {"notes": ["By their coarse meshes of k-points, the list's energies can be several meV off.", "This is the lowest state found from 13 collinear starts. The list's distances and energies, per magnetic atom, are from rougher runs with fewer k-points, on the structure relaxed from parallel spins. With the full k-points, and relaxed only where that promised a gain, the best other state lies 5.7 meV per magnetic atom higher. The atoms that count as magnetic here are half of the Sc."]}}